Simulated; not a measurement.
{"formula": "Ga3AlAs4", "space_group": "P-43m", "property": "a dopant's or impurity's charge states, levels and formation energy", "of": {"defect": "C on Ga's site"}, "series": ["Guests on Ga's site in Ga3AlAs4 (P-43m)", "C on Ga's site in different crystals"], "results": {"r²SCAN": {"method": {"name": "r²SCAN supercell at one k-point, searched from several starting structures in PBEsol, corrected for its size, and set against HSE06's band edges, with the energies of the states that are stable or nearly so from a larger supercell of 96 atoms at four k-points", "program": "VASP 6.6.1 for the supercells and the alignment of the band edges, and our DFT code for the host's permittivities, gap in HSE06 and competing phases, with our own scripts for the search, the relaxations and the size correction", "known_error": "As it's run here, 16 levels of single donors were 0.12 eV from measured ones on average, or 39% of their mean depth. It gave no value for 4 more, which may be the harder ones. The tests of the method as it's run here weren't blind: the calculation, and our rules for which values count, were refined after results on those cases had been seen, though nothing was fitted to them. With earlier builds and no larger supercell, a blind test missed our pass mark on 20 donors, whose depths were 0.15 eV from measured ones on average (75% of the mean depth). Formation energies were checked only for 8 interstitial 3d metals in Si, and were 0.43 eV (16%) from measured ones on average, and mostly too low.", "formation_energies": "They are VASP's, all raised by 0.02 eV, which is our DFT code's difference from it on single points at a charge of +1, each with its own elements. That is because VASP's PAW files here are lighter."}, "values": {"host_band_gap_in_HSE06_eV": 1.67, "stable_charges": [1, 0, -1], "transition_levels": [{"charges": "+1/0", "above_valence_band_eV": 1.06, "below_conduction_band_eV": 0.61}, {"charges": "0/-1", "above_valence_band_eV": 1.38, "below_conduction_band_eV": 0.3}], "formation_energy_with_fermi_level_at_valence_band_top_eV": {"+1": 3.24, "0": 4.3, "-1": 5.67}, "formation_energy_with_fermi_level_in_mid_gap_eV": 4.08, "growth_for_these_energies": {"favours_the_defect": "most", "chemical_potentials_from_elements_at_0_K_eV": {"C": 0.0, "Ga": -0.9}, "in_equilibrium_with": ["elemental As", "elemental C", "solid GaAs from the Materials Project"]}, "unpaired_electrons": {"+1": 0, "0": 1, "-1": 0}}, "bader_charges": {"method": "Bader's partition of r²SCAN's density in our DFT code, on VASP's structures and spins, in units of e. They are usually much smaller than formal charges.", "by_the_cell's_charge": {"+1": {"guest": -0.83, "atom_that_it_replaces": 0.77, "nearest_neighbours": [{"element": "As", "count": 4, "mean_charge": -0.57, "in_the_perfect_crystal": -1.1}]}, "0": {"guest": -0.71, "atom_that_it_replaces": 0.77, "nearest_neighbours": [{"element": "As", "count": 4, "mean_charge": -0.68, "in_the_perfect_crystal": -1.1}]}, "−1": {"guest": -0.97, "atom_that_it_replaces": 0.77, "nearest_neighbours": [{"element": "As", "count": 3, "mean_charge": -0.55, "in_the_perfect_crystal": -1.1}]}}}, "second_code": {"method": "Our DFT code repeated the stable states in r²SCAN as single points on VASP's structures and spins, with its own PAW files and its own energies of the elements. It then searched each for a lower electronic state, with the spin free and the atoms held. The structures, the band edges, any change in a larger supercell and any hydrogen-like estimate are taken from the first calculation, so those aren't checked.", "levels_above_valence_band": {"(+1/0)": {"VASP_eV": 1.06, "dft_eV": 1.06, "difference_as_percent_of_the_gap": 0.5}, "(0/−1)": {"VASP_eV": 1.38, "dft_eV": 1.36, "difference_as_percent_of_the_gap": -0.7}}, "formation_energy_from_the_elements_in_mid_gap": {"VASP_eV": 4.96, "dft_eV": 4.98, "difference_as_percent": 0.4}, "search_by_charge": {"+1": "It found no state more than 0.05 eV lower.", "0": "It found no state more than 0.05 eV lower.", "−1": "It found no state more than 0.05 eV lower."}}, "g0w0": {"method": "Our DFT code ran G₀W₀ from r²SCAN, without spin–orbit coupling, on the host's own cell, with a k-mesh of 3×3×3, and on the defect's closed shells, with the supercell's 48 sites and one k-point. A closed shell's quasiparticle gives the level with the atoms held, and our own code corrects that for the cell's size, taking its charge as a point. VASP's energy of the relaxation that follows is added where an electron leaves, and subtracted where one arrives. A level that takes several electrons at once is the mean of its steps. These levels weren't converged in the cell's size or checked against measurements, and a d or f level can depend strongly on the functional from which G₀W₀ starts.", "host's_gap_eV": 1.77, "levels": {"(+1/0)": {"r²SCAN's_level_as_percent_of_HSE06's_gap": 63, "G₀W₀'s_level_above_its_valence_band_eV": 1.26, "as_percent_of_its_gap": 71, "steps": [{"from_charge": 1, "to_charge": 0, "G₀W₀'s_level_with_the_atoms_held_eV": 1.53, "r²SCAN's_relaxation_energy_eV": 0.16, "change_in_a_larger_supercell_eV": -0.11}]}, "(0/−1)": {"r²SCAN's_level_as_percent_of_HSE06's_gap": 82, "G₀W₀'s_level_above_its_valence_band_eV": 1.42, "as_percent_of_its_gap": 80, "steps": [{"from_charge": -1, "to_charge": 0, "G₀W₀'s_level_with_the_atoms_held_eV": 0.95, "r²SCAN's_relaxation_energy_eV": 0.52, "change_in_a_larger_supercell_eV": -0.05}]}}}}, "HSE06": {"method": {"name": "HSE06 supercell at one k-point, with the atoms relaxed from where r²SCAN left them after a search in PBEsol, and corrected for its size, with r²SCAN's changes of energy in a larger supercell of 96 atoms at four k-points", "program": "Our DFT code, after the semilocal runs in VASP 6.6.1, with our own scripts for the search, the relaxations and the size correction", "known_error": "As it's run here, 19 levels of single donors were 0.10 eV from measured ones on average, or 32% of their mean depth. It gave no value for 1 more, which may be the harder ones. The tests of the method as it's run here weren't blind: the calculation, and our rules for which values count, were refined after results on those cases had been seen, though nothing was fitted to them. With an earlier build of VASP, no larger supercell and the atoms held, a blind test missed our pass mark on 20 donors, whose depths were 0.13 eV from measured ones on average (59% of the mean depth)."}, "values": {"host_band_gap_eV": 1.67, "stable_charges": [1, 0, -1], "transition_levels": [{"charges": "+1/0", "above_valence_band_eV": 1.22, "below_conduction_band_eV": 0.45}, {"charges": "0/-1", "above_valence_band_eV": 1.37, "below_conduction_band_eV": 0.3}], "capture_of_a_carrier": {"check_of_the_relaxation_energy": {"method": "r²SCAN in VASP, on its own structures, corrected for each cell's size", "in_the_first_supercell_at_one_k_point_eV": 0.11, "in_96_atoms_with_four_k_points_eV": 0.14}, "charge_before": 0, "captures": "hole", "zero_phonon_line_eV": 1.22, "relaxation_energy_eV": 0.15, "mean_phonon_energy_meV": 30, "huang_rhys_factor": 4.9, "classical_barrier_to_nonradiative_capture_eV": 1.95, "emission_peak_if_radiative_eV": 1.07, "emission_width_at_300_K_eV": 0.22}}}, "DD-RSH-CAM": {"method": {"name": "DD-RSH-CAM supercell at one k-point, with the atoms relaxed from where r²SCAN left them after a search in PBEsol, and corrected for its size, with r²SCAN's changes of energy in a larger supercell of 96 atoms at four k-points", "program": "Our DFT code, after the semilocal runs in VASP 6.6.1, with our own scripts for the search, the relaxations and the size correction", "known_error": "As it's run here, 20 levels of single donors were 0.15 eV from measured ones on average, or 50% of their mean depth, and mostly too deep. The tests of the method as it's run here weren't blind: the calculation, and our rules for which values count, were refined after results on those cases had been seen, though nothing was fitted to them. With an earlier build of VASP, no larger supercell and the atoms held, a blind test missed our pass mark on 17 donors, whose depths were 0.19 eV from measured ones on average (79% of the mean depth)."}, "values": {"host_band_gap_eV": 1.89, "stable_charges": [1, 0, -1], "transition_levels": [{"charges": "+1/0", "above_valence_band_eV": 1.19, "below_conduction_band_eV": 0.71}, {"charges": "0/-1", "above_valence_band_eV": 1.5, "below_conduction_band_eV": 0.4}]}}}, "formation_energy_from_the_elements_in_mid_gap": {"about": "The guest comes from its element at 0 K, and any atom that it replaces returns to its own, so no compound limits their chemical potentials. The Fermi level is in the middle of HSE06's gap, and each method has its own lowest charge there. The elements have r²SCAN's structures and magnetic orders in each method, but for weak moments and moves worth under 0.05 eV, and any change that r²SCAN found in a larger supercell is added in each. Unless it's noted otherwise, the r²SCAN and rev-vdW-DF2 values are VASP's, shifted by our DFT code's difference from it on single points in r²SCAN. The HSE06 value comes from the same code and supercells as its levels, with no dispersion forces. The rev-vdW-DF2 value comes from single points in VASP on r²SCAN's structures and spins, at each charge within 0.5 eV of the lowest in r²SCAN. HSE06's and rev-vdW-DF2's formation energies haven't been checked against measurements.", "r²SCAN": {"program": "VASP, shifted towards our DFT code", "charge": 1, "energy_eV": 4.98}, "HSE06": {"program": "our DFT code", "charge": 1, "energy_eV": 4.95, "by_charge_with_fermi_level_at_valence_band_top_eV": {"+1": 4.11, "0": 5.33, "−1": 6.7}}, "rev-vdW-DF2": {"program": "VASP, shifted towards our DFT code", "charge": 1, "energy_eV": 4.28}, "agreement": {"on_the_sign": "they agree", "spread_eV": 0.7, "spread_as_percent_of_the_mean_size": 15}}, "explaining_quantities": {"about": "These are for the first supercell, and the charges that came out stable, except those whose energy is only an estimate. Each functional relaxes from the last one's structure, and stops once it's predicted to gain under 8 meV more (16 in r²SCAN, after its first step), so distances may be a few hundredths of an Å off its own minimum, or still the last one's. One k-point can split bonds that should be equal, by as much as 6% for a soft centre in a narrow gap, and so a splitting of that size doesn't show a real distortion. A guest's move off its site may be false too. Orbitals are Kohn–Sham ones at the supercell's one k-point, which misses the band edges, and count from that functional's own valence-band top with no correction for the cell's charge, so they aren't transition levels. The nearest atoms needn't all be bonded.", "host_band_edges_on_r²SCAN's_structure_with_the_mean_potentials_aligned": {"r²SCAN": {"valence_band_top_eV": 0.0, "conduction_band_bottom_eV": 1.28}, "HSE06": {"valence_band_top_eV": -0.18, "conduction_band_bottom_eV": 1.49}}, "host_static_permittivity_in_r²SCAN_principal_values": [12.6, 12.6, 12.6], "r²SCAN": {"moments_and_shares": "within VASP's atomic spheres", "nearest_atoms_of_the_replaced_atom_Å": {"As": [2.46, 2.46, 2.46, 2.46]}, "by_charge": {"+1": {"nearest_atoms_Å": {"As": [2.09, 2.1, 2.1, 2.11]}, "guest_off_its_site_Å": 0.03, "largest_move_of_a_host_atom_Å": 0.37, "the_cell's_moment_μB": 0, "highest_filled_orbital": {"eV": -0.63, "percent_on_the_guest": 0}, "lowest_empty_orbital": {"eV": 1.22, "percent_on_the_guest": 19}}, "0": {"nearest_atoms_Å": {"As": [2.13, 2.15, 2.16, 2.16]}, "guest_off_its_site_Å": 0.01, "largest_move_of_a_host_atom_Å": 0.32, "the_cell's_moment_μB": 1, "moment_on_the_guest_μB": 0.13, "highest_filled_orbital": {"eV": 1.04, "percent_on_the_guest": 20}, "lowest_empty_orbital": {"eV": 1.31, "percent_on_the_guest": 18}}, "-1": {"nearest_atoms_Å": {"As": [1.98, 1.99, 2.0], "Al": [3.15]}, "guest_off_its_site_Å": 1.08, "largest_move_of_a_host_atom_Å": 0.35, "the_cell's_moment_μB": 0, "highest_filled_orbital": {"eV": 0.59, "percent_on_the_guest": 40}, "lowest_empty_orbital": {"eV": 1.76, "percent_on_the_guest": 10}}}}, "HSE06": {"moments_and_shares": "Hirshfeld's and Voronoi's, in our DFT code", "nearest_atoms_of_the_replaced_atom_Å": {"As": [2.46, 2.46, 2.46, 2.46]}, "by_charge": {"+1": {"nearest_atoms_Å": {"As": [2.09, 2.1, 2.1, 2.1]}, "guest_off_its_site_Å": 0.02, "largest_move_of_a_host_atom_Å": 0.37, "the_cell's_moment_μB": 0, "highest_filled_orbital": {"eV": -0.66, "percent_on_the_guest": 0}, "lowest_empty_orbital": {"eV": 1.67, "percent_on_the_guest": 11}}, "0": {"nearest_atoms_Å": {"As": [2.13, 2.15, 2.15, 2.16]}, "guest_off_its_site_Å": 0.01, "largest_move_of_a_host_atom_Å": 0.32, "the_cell's_moment_μB": 1, "moment_on_the_guest_μB": 0.13, "highest_filled_orbital": {"eV": 1.18, "percent_on_the_guest": 13}, "lowest_empty_orbital": {"eV": 1.73, "percent_on_the_guest": 11}}, "-1": {"nearest_atoms_Å": {"As": [1.98, 1.98, 2.0], "Al": [3.13]}, "guest_off_its_site_Å": 1.07, "largest_move_of_a_host_atom_Å": 0.36, "the_cell's_moment_μB": 0, "highest_filled_orbital": {"eV": 0.52, "percent_on_the_guest": 38}, "lowest_empty_orbital": {"eV": 2.14, "percent_on_the_guest": 6}}}}, "DD-RSH-CAM": {"moments_and_shares": "Hirshfeld's and Voronoi's, in our DFT code", "nearest_atoms_of_the_replaced_atom_Å": {"As": [2.46, 2.46, 2.46, 2.46]}, "by_charge": {"+1": {"nearest_atoms_Å": {"As": [2.09, 2.1, 2.1, 2.1]}, "guest_off_its_site_Å": 0.02, "largest_move_of_a_host_atom_Å": 0.38, "the_cell's_moment_μB": 0, "highest_filled_orbital": {"eV": -0.64, "percent_on_the_guest": 0}, "lowest_empty_orbital": {"eV": 1.66, "percent_on_the_guest": 11}}, "0": {"nearest_atoms_Å": {"As": [2.13, 2.14, 2.15, 2.15]}, "guest_off_its_site_Å": 0.01, "largest_move_of_a_host_atom_Å": 0.33, "the_cell's_moment_μB": 1, "moment_on_the_guest_μB": 0.13, "highest_filled_orbital": {"eV": 1.1, "percent_on_the_guest": 12}, "lowest_empty_orbital": {"eV": 1.74, "percent_on_the_guest": 11}}, "-1": {"nearest_atoms_Å": {"As": [1.98, 1.98, 1.99], "Al": [3.12]}, "guest_off_its_site_Å": 1.1, "largest_move_of_a_host_atom_Å": 0.37, "the_cell's_moment_μB": 0, "highest_filled_orbital": {"eV": 0.46, "percent_on_the_guest": 37}, "lowest_empty_orbital": {"eV": 2.18, "percent_on_the_guest": 6}}}}}, "structure": {"host": {"relaxed_in": "r²SCAN", "relaxed_by": "our DFT code", "cell": {"a": 5.671}, "sites": [["Ga", "3c", 0, 0.5, 0.5], ["Al", "1a", 0, 0, 0], ["As", "4e", 0.2498, 0.2498, 0.2498]], "starting_structure": "an ordered model of a disordered alloy, made by putting other elements into a structure from the Materials Project or the Crystallography Open Database and relaxing it with the learned potential PET-OMat"}, "defect_in_r²SCAN": {"supercell_vectors_Å": [[-5.671, -5.671, 5.671], [-5.671, 5.671, 5.671], [-5.671, 0.0, -11.342]], "the_16_nearest_atoms_from_the_guest_by_charge_Å": {"+1": [["As", -1.21, -1.21, 1.2], ["As", -1.21, 1.21, -1.22], ["As", 1.22, 1.22, 1.21], ["As", 1.21, -1.21, -1.22], ["Al", 0.05, -2.77, 2.75], ["Ga", -2.78, 2.76, 0.05], ["Ga", 2.78, 2.76, -0.07], ["Ga", 2.78, -0.06, 2.76], ["Ga", 2.77, -2.78, 0.05], ["Al", -0.05, 2.77, 2.78], ["Ga", -2.77, -2.78, -0.06], ["Al", -0.04, -2.78, -2.77], ["Al", 0.05, 2.76, -2.79], ["Ga", -2.78, -0.05, -2.78], ["Ga", -2.77, 0.05, 2.79], ["Ga", 2.78, 0.04, -2.81]], "0": [["As", -1.23, -1.24, 1.23], ["As", 1.24, -1.24, -1.24], ["As", -1.24, 1.25, -1.25], ["As", 1.24, 1.25, 1.24], ["Al", 0.03, -2.77, 2.76], ["Ga", -2.77, -2.77, -0.03], ["Al", -0.01, -2.76, -2.78], ["Ga", -2.77, 2.77, 0.02], ["Ga", 2.78, -0.01, 2.76], ["Ga", 2.78, 2.77, -0.04], ["Ga", -2.77, 0.03, 2.78], ["Al", -0.01, 2.77, 2.77], ["Ga", 2.78, -2.77, 0.01], ["Ga", -2.77, 0.0, -2.78], ["Al", 0.02, 2.77, -2.78], ["Ga", 2.77, 0.02, -2.8]], "-1": [["As", -0.67, 1.74, -0.66], ["As", -0.67, -0.67, 1.75], ["As", 1.75, -0.68, -0.68], ["Al", 0.56, -2.19, -2.19], ["Ga", -2.22, -2.21, 0.63], ["Ga", -2.22, 0.63, -2.21], ["As", 1.95, 1.99, 1.96], ["As", -3.64, -0.8, -0.79], ["As", -0.83, -0.8, -3.65], ["As", -0.82, -3.65, -0.8], ["Al", 0.67, 3.35, -2.1], ["Al", 0.65, -2.11, 3.36], ["Ga", -2.12, 3.36, 0.68], ["Ga", 3.37, -2.11, 0.66], ["Ga", 3.39, 0.65, -2.11], ["Ga", -2.13, 0.65, 3.39]]}}}, "notes": {"on all the methods": ["Charges from +1 to −1 were calculated, in a supercell of 48 atoms whose images lie 9.8 Å apart. There, at one mean-value k-point, away from Γ, VASP relaxed 34 defect structures with PBEsol, and then, with r²SCAN, the best at each charge that the defect held. A relaxation stops, often at its first step in the second functional, once it is predicted to gain under 4 meV more in the first or 8 meV in the second (16 after its first step), and that gain is counted. One that runs out of steps may have up to 50 meV left. The size correction (after Kumagai and Oba) uses a static permittivity of 12.6. Of the structures in PBEsol, 20 began from random distortions, at charges of +1, 0 and −1. Where PBEsol left other forms near the best there, the lowest few were relaxed in r²SCAN too. Last, three in PBEsol began from the best structure of a nearby charge. That stage found no clearly lower state that is counted.", "Only the nearest neighbours are listed, so longer bonds may be left out.", "Every value leaves out spin–orbit coupling, which in r²SCAN narrows the host's gap by 0.10 eV (8%).", "The host was relaxed with its symmetry kept. On a coarser k-mesh that both codes took, VASP's gap with the supercell's PAW files differs from our DFT code's in HSE06 by −0.017 eV (−1.0%), and in DD-RSH-CAM by −0.084 eV (−4.5%). The conduction-band bottom is set by our DFT code's gap, so depths below it from VASP's cells would change by as much against VASP's own.", "DD-RSH-CAM's share of exact exchange comes from the electronic permittivity in r²SCAN, and wasn't made self-consistent. Fitted to the screening in the random-phase approximation on r²SCAN's bands, its inverse range is 1.20 Å⁻¹.", "The search can still miss a lower structure. In 91 settled defects of a random sample, twelve further random starting structures at each charge that they held lowered the least energy at some Fermi level by over 0.1 eV in 11, in r²SCAN's first supercell. The median of those falls was 0.4 eV (17% of the gap), and the largest 1.9 eV. Counting unstable charges too, 27 of 424 states fell by over 0.1 eV. This record's values include no such further random structures.", "To scale any error here, 0.1 eV is 6% of this crystal's gap in HSE06. The tests and other runs of ours that the methods' notes cite mostly used earlier builds of the programs."], "on r²SCAN": ["Aligned by the mean electrostatic potential, HSE06's valence-band top lies 0.18 eV below r²SCAN's, and its conduction-band bottom 0.21 eV above r²SCAN's, whose gap is 1.28 eV with the supercell's settings. Unless it is said below, a deep level stays put while those edges move, so its depth changes by that edge's shift.", "With r²SCAN, VASP also relaxed the states that are stable or nearly so in a larger supercell, of 96 atoms whose images lie 13.9 Å apart, and corrected them likewise. That changed their energies by +0.07 eV at +1, −0.04 eV at 0 and −0.10 eV at −1. In that cell they and the perfect crystal were last relaxed with four k-points in place of one, which by itself changed their energies by up to 0.06 eV. The results include those changes, while the structures and the relaxation that follows a capture are the first cell's. Any other charge takes the change of the nearest one that was repeated. Counting from the valence-band top, the first cell alone gave (+1/0) at 1.17 eV; (0/−1) at 1.43 eV. A still larger cell might move (+1/0) by up to as much again, either way.", "At a charge of +1, it has 4 As at 2.10 Å, where Ga had 4 As at 2.46 Å. At a charge of 0, with one unpaired electron, it has 4 As at 2.15 Å, where Ga had 4 As at 2.46 Å. At a charge of −1, it has 3 As at 1.99 Å, where Ga had 4 As at 2.46 Å (of which 1 As is now 3.41 Å away), and lies 1.1 Å off the site.", "These energies put the crystal 3 meV per atom above its competing phases of other formulas, which is within the functional's error, so it is taken as level with them, which narrows the chemical potentials' range or fixes them.", "The atoms then move, by 1.6 amu^½ Å in mass-weighted distance, and give 0.11 eV to phonons, so the emission peaks at 0.95 eV. Of that relaxation, 0.03 eV is the correction for the cell's size, mostly for the ions' polarisation beyond it. The motion and its forces are only those within the cell. By the forces that set off that motion, the phonons' mean energy is 28 meV, and so the Huang–Rhys factor is 3.9. That makes the band 0.13 eV wide at half its height in the cold, and 0.19 eV at 300 K. The two states' parabolas cross 2.0 eV up, which is the classical barrier to capture without light. Any error in HSE06's gap passes into these energies. Stiff modes rule the phonons' mean energy, so the Huang–Rhys factor is a lower bound. In our tests of an earlier version of this method in GaN, emission peaks were 0.15 to 0.9 eV too low, or 4 to 26% of its gap.", "The chemical potentials rest on energies at 0 K in r²SCAN, by our DFT code, of the elements, the host and any competing phases, each relaxed within its symmetry and searched for lower magnetic states in small cells. Those phases were picked from lists of known and predicted crystals by earlier calculations and learned potentials' estimates, so one may have been missed. Unmeasured cells that seem to be only the host with a little of the guest weren't counted."], "on HSE06": ["Our DFT code then relaxed the perfect cell and three of the defect's structures in HSE06, on the same lattice. The perfect cell's atoms hardly moved. The valence-band top and the gap of 1.67 eV are HSE06's by our DFT code for the crystal's own cell, whose atoms were relaxed likewise, but on a k-mesh and with its symmetry kept. That hardly changed the gap.", "At each structure's end our DFT code searched for a lower electronic state, with the net spin free. The atoms were held in that search, so it can miss a state that is lower only once they have moved. For the states that count it found none more than 0.03 eV lower.", "With r²SCAN, VASP also relaxed the states that are stable or nearly so in a larger supercell, of 96 atoms whose images lie 13.9 Å apart, and corrected them likewise. That changed their energies by +0.07 eV at +1, −0.04 eV at 0 and −0.10 eV at −1. In that cell they and the perfect crystal were last relaxed with four k-points in place of one, which by itself changed their energies by up to 0.06 eV. HSE06 wasn't run in that cell, and its energies at those charges are given the same changes. A still larger cell might move a level by up to as much again, either way. Any other charge takes the change of the nearest one that was repeated.", "As the Fermi level rises through the gap, the defect's charge goes from +1 to 0, then −1. (+1/0) lies 1.22 eV above the valence-band top and 0.45 eV below the conduction-band bottom. (0/−1) lies 1.37 eV above the valence-band top and 0.30 eV below the conduction-band bottom.", "At a charge of +1, it has 4 As at 2.10 Å, where Ga had 4 As at 2.46 Å. At a charge of 0, with one unpaired electron and 52% of the atoms' spin on one C and four As, it has 4 As at 2.15 Å, where Ga had 4 As at 2.46 Å. At a charge of −1, it has 3 As at 1.99 Å, where Ga had 4 As at 2.46 Å (of which 1 As is now 3.34 Å away), and lies 1.1 Å off the site.", "The defect's own relaxation in HSE06 gained 0.01 eV at +1, 0.00 eV at 0 and 0.01 eV at −1.", "At a charge of 0 the defect can capture a hole from the valence-band top, which frees 1.22 eV. The atoms then move, by 1.5 amu^½ Å in mass-weighted distance, and give 0.15 eV to phonons, so the emission peaks at 1.07 eV. Of that relaxation, 0.03 eV is the correction for the cell's size, mostly for the ions' polarisation beyond it. The motion and its forces are only those within the cell. By the forces that set off that motion, the phonons' mean energy is 30 meV, and so the Huang–Rhys factor is 4.9. That makes the band 0.16 eV wide at half its height in the cold, and 0.22 eV at 300 K. The two states' parabolas cross 1.9 eV up, which is the classical barrier to capture without light. Any error in HSE06's gap passes into these energies. Stiff modes rule the phonons' mean energy, so the Huang–Rhys factor is a lower bound. This hybrid's light, as it's calculated here, wasn't checked against measurement.", "The charge 0 is stable by only 0.08 eV, which is within this method's error, so it may not be stable at all."], "on DD-RSH-CAM": ["Our DFT code then relaxed the perfect cell and three of the defect's structures in DD-RSH-CAM, on the same lattice. The perfect cell's atoms moved by up to 0.01 Å, which gained 0.01 eV, and the defect's structures were given the same moves beforehand. The valence-band top and the gap of 1.89 eV are DD-RSH-CAM's by our DFT code for the crystal's own cell, whose atoms were relaxed likewise, but on a k-mesh and with its symmetry kept. That widened the gap by 0.01 eV. DD-RSH-CAM's share of exact exchange falls from 100% at short range to 9% at long range, which is the inverse of the crystal's electronic permittivity, and is half way between at 0.4 Å.", "At each structure's end our DFT code searched for a lower electronic state, with the net spin free. The atoms were held in that search, so it can miss a state that is lower only once they have moved. For the states that count it found none more than 0.03 eV lower.", "With r²SCAN, VASP also relaxed the states that are stable or nearly so in a larger supercell, of 96 atoms whose images lie 13.9 Å apart, and corrected them likewise. That changed their energies by +0.07 eV at +1, −0.04 eV at 0 and −0.10 eV at −1. In that cell they and the perfect crystal were last relaxed with four k-points in place of one, which by itself changed their energies by up to 0.06 eV. DD-RSH-CAM wasn't run in that cell, and its energies at those charges are given the same changes. A still larger cell might move a level by up to as much again, either way. Any other charge takes the change of the nearest one that was repeated.", "That puts (+1/0) 0.62 eV and (0/−1) 0.30 eV below HSE06's conduction-band bottom.", "At a charge of +1, it has 4 As at 2.10 Å, where Ga had 4 As at 2.46 Å. At a charge of 0, with one unpaired electron and 53% of the atoms' spin on one C and four As, it has 4 As at 2.14 Å, where Ga had 4 As at 2.46 Å. At a charge of −1, it has 3 As at 1.98 Å, where Ga had 4 As at 2.46 Å (of which 1 As is now 3.36 Å away), and lies 1.1 Å off the site.", "The defect's own relaxation in DD-RSH-CAM gained 0.01 eV at +1, 0.01 eV at 0 and 0.03 eV at −1.", "Of that relaxation, 0.03 eV is the correction for the cell's size, mostly for the ions' polarisation beyond it. The motion and its forces are only those within the cell. By the forces that set off that motion, the phonons' mean energy is 30 meV, and so the Huang–Rhys factor is 5.3. That makes the band 0.16 eV wide at half its height in the cold, and 0.23 eV at 300 K. The two states' parabolas cross 1.6 eV up, which is the classical barrier to capture without light. Any error in DD-RSH-CAM's gap passes into these energies. Stiff modes rule the phonons' mean energy, so the Huang–Rhys factor is a lower bound. This hybrid's light, as it's calculated here, wasn't checked against measurement."]}, "run_times": ["HSE06 single point, with a search for lower states, in our DFT code, 2 runs (48 atoms): 77 to 221 s each on 8 vCPUs (AMD EPYC).", "HSE06 relaxation, with a search for lower states, in our DFT code, 4 runs (48 atoms): 96 to 477 s each on 8 vCPUs (AMD EPYC, Intel Xeon).", "HSE06 band edges of the host in our DFT code, 2 runs (8 atoms): 16 to 22 s each on 16 vCPUs (AMD EPYC, Intel Xeon).", "HSE06 relaxation of the host's own cell in our DFT code (8 atoms): 14 s on 8 vCPUs (AMD EPYC).", "DD-RSH-CAM single point, with a search for lower states, in our DFT code, 2 runs (48 atoms): 98 to 241 s each on 8 vCPUs (AMD EPYC).", "DD-RSH-CAM relaxation, with a search for lower states, in our DFT code, 4 runs (48 atoms): 134 to 760 s each on 8 vCPUs (AMD EPYC, Intel Xeon).", "DD-RSH-CAM band edges of the host in our DFT code, 2 runs (8 atoms): 21 to 25 s each on 16 vCPUs (AMD EPYC, Intel Xeon).", "DD-RSH-CAM relaxation of the host's own cell in our DFT code (8 atoms): 29 s on 8 vCPUs (Intel Xeon).", "HSE06 single point of a reference in our DFT code, 2 runs (4 atoms): 16 to 28 s each on 8 vCPUs (AMD EPYC).", "r²SCAN single point, with a search for lower states, in our DFT code, 4 runs (48 atoms): 27 to 79 s each on 8 vCPUs (AMD EPYC).", "r²SCAN single point of a reference in our DFT code, 2 runs (4 atoms): 4 s each on 8 vCPUs (AMD EPYC).", "G₀W₀ of the host in our DFT code (8 atoms): 9 s on 16 vCPUs (AMD EPYC).", "G₀W₀ of a doped supercell in our DFT code, 2 runs (48 atoms): 52 to 57 s each on 16 vCPUs (AMD EPYC, Intel Xeon)."]}